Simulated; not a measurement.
{"formula": "CaEuH2Br2", "space_group": "P4mm", "property": "refractive index and optical absorption", "method": {"name": "r²SCAN by independent particles, moved to HSE06's gap, without excitons, local fields, phonons or spin–orbit coupling", "program": "dft", "known_error": "We have no test on magnets, and in our tests on 54 other crystals with direct gaps over 1.2 eV, it missed the refractive index measured below the gap by 3% on average."}, "notes": ["The onsets share the error of HSE06's gap. In our tests on three rock-salt chalcogenides of divalent europium, HSE06's gap was 1 to 1.5 eV narrower than the measured one, and we have no test on its other compounds.", "The remaining notes are on the crystal's structure and ground state.", "r²SCAN can make the volume of a compound of divalent Eu 5% too small.", "r²SCAN puts europium's filled 4f states too high, so the real gap may be much wider than r²SCAN's.", "r²SCAN can choose the wrong magnetic order, or give one to a crystal that really has none."], "caution": "The crystal's structure or ground state is in some doubt; see the notes after the results.", "structure": {"cell": {"a": 3.98, "c": 7.706}, "sites": [["Ca", "1a", 0, 0, 0], ["Eu", "1b", 0.5, 0.5, 0.3433], ["H", "2c", 0.5, 0, 0.1653], ["Br", "1a", 0, 0, 0.5108], ["Br", "1b", 0.5, 0.5, 0.8386]], "relaxed_in": "r²SCAN", "starting_structure": "a calculated one from the Open Quantum Materials Database"}, "values": {"refractive_index_at_long_wavelengths": 1.94, "electronic_permittivity": 3.77, "refractive_index_at_589_nm": 2.01, "refractive_index_at_589_nm_by_polarisation": {"across c": 2.03, "along c": 1.98}, "birefringence_at_long_wavelengths": 0.039, "birefringence_at_589_nm": 0.05, "abbe_number": 14, "onset_of_direct_absorption_at_1_per_μm_eV": 2.87, "onset_above_band_gap_eV": 0.1, "onset_of_direct_absorption_at_10_per_μm_eV": 3.25, "direct_absorption_at_589_nm_per_μm": 0, "efficiency_of_an_ideal_solar_cell_0.5_μm_thick_by_direct_absorption_percent": 5.8}, "ground_state": {"method": "r²SCAN", "program": "dft", "energy_above_hull_meV_per_atom": 11, "magnetic_order": "ferromagnetic", "kind_of_order_is_decided_in_this_method": false}, "notes_on_the_results": {"notes": ["Every transition is moved up by 1.85 eV, which makes the least direct gap 2.83 eV, as in HSE06. The band gap in HSE06 is 2.77 eV, and without phonons nothing is absorbed between the two.", "The transition across r²SCAN's least direct gap, at Z, is weak: its Kane energy 2|p|²/m is 0.13 eV, as a mean over polarisations (0.20 across c and 0.00 along c). That is summed over the 2 transitions within about 0.03 eV of the lowest. No transition at that point up to 3.0 eV higher has a mean Kane energy of 1 eV.", "Some polarisation reaches 1 per μm at 2.85 eV, and at 3.13 eV all of them do, a spread of 0.28 eV. By axis, it is first reached at 2.85 eV across c and 3.13 eV along c.", "Up to 10 eV, the mean ε₂, smoothed by 0.1 eV, has peaks of 1.4 at 3.4 eV and 6.2 at 7.9 eV.", "Sunlight (AM1.5G) offers 3.3 mA/cm² above the band gap of 2.77 eV, of which a film 500 nm thick on a mirror, with no reflection at its front, absorbs 2.5 by direct transitions. With only the radiative loss of a perfect absorber with that gap, a film's efficiency would be 5.8%. That is as uncertain as the absorption near the edge.", "The shift exceeds the gap that it corrects, so the strength of the absorption near the edge is uncertain. Where that absorption is strong, the index is uncertain too, even at long wavelengths. In a magnet one shift for all transitions is crude, and those within an ion's own shell, which colour many such crystals, are missing. Local fields would lower the index and the absorption most for light polarised perpendicular to its layers. In our tests on four layered semiconductors, that index less the one within the layers was 0.2 to 0.6 too high, so a large birefringence may be half the real one, and a small one many times too small or of the wrong sign. r²SCAN misplaces the f levels of Eu, so the transitions from or to them are unreliable.", "The remaining notes are on the crystal's structure and ground state.", "The magnetic order is undecided, since the lowest states are too close to rank with confidence."]}, "run_times": {"this_property": ["HSE06 single point with band energies (6 atoms, 64 k-points, bands at 3 k-points, spin-polarised): 19 s on 16 vCPUs (Intel Xeon).", "r²SCAN single point with independent-particle optics (6 atoms, 512 k-points, 67 bands, k·p interpolation between the k-points, spin-polarised): 2.5 min on 4 vCPUs (Intel Xeon).", "r²SCAN single point with independent-particle optics (6 atoms, 512 k-points, 1 k-point for the optics, 27 empty bands, spin-polarised): 2.2 min on 4 vCPUs (Intel Xeon).", "Together these used 24 vCPU-minutes."]}}